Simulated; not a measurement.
{"formula": "CaV2O6", "space_group": "C2/m", "property": "the gap and the moments in a hybrid functional", "method": {"name": "a hybrid functional, starting from the crystal as relaxed in r²SCAN", "program": "dft", "settings": {"hybrid": "r2SCANh"}, "run_in": "r²SCANh", "as_run": ["The DFT code calculated the crystal as relaxed in r²SCAN, with no atom moved, in r²SCANh, which has 10% exact exchange at every range, with the rest of exchange and correlation from r²SCAN."], "in_general": "Bands and any moments are made self-consistent in the hybrid from the ground state's magnetic order, with atoms held and without spin–orbit coupling. The less a crystal screens, the more exact exchange it needs. In our tests against 125 nonmagnetic solids' measured gaps, HSE06 was mostly nearer where PBE0 gave under 5 eV, which averaged 0.5 too wide. PBE0 was nearer above. Beyond 6.5 eV both fell short. The DFT code gives the levels and the moments, and our own scripts find the band edges among them."}, "notes": ["The DFT code calculated the crystal as relaxed in r²SCAN, with no atom moved, in r²SCANh, which has 10% exact exchange at every range, with the rest of exchange and correlation from r²SCAN."], "values": {"band_gap_by_r²SCANh_in_eV": 4.12}, "structure": {"cell": {"a": 10.114, "b": 3.636, "c": 7.131, "beta": 103.5}, "sites": [["Ca", "2a", 0, 0, 0], ["V", "4i", 0.2362, 0, 0.6712], ["O", "4i", 0.0902, 0, 0.7284], ["O", "4i", 0.246, 0, 0.3964], ["O", "4i", 0.3601, 0, 0.874]], "relaxed_in": "r²SCAN", "starting_structure": "a calculated one from the Materials Project"}, "notes_on_the_results": {"notes": ["Band gap (r²SCANh): 4.12 eV, indirect, from the zone-boundary point k = (1, 0, 0) to the zone-boundary point k = (0.5, 0.5, 0). The least direct gap is 4.15 eV, at the zone-boundary point k = (1, 0, 0). r²SCAN's own gap is 3.20 eV, and its least direct gap is 3.23 eV. Here k is in the reciprocal axes of the conventional cell."]}, "run_times": {"this_calculation": ["r²SCANh single point with band energies (9 atoms, 50 k-points, bands at 6 k-points): 13 s on 16 vCPUs (AMD EPYC)."]}}